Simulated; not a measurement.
{"formula": "Cu8Zn2Ga", "space_group": "Immm", "property": "plasma frequency and Fermi velocity", "method": {"name": "r²SCAN", "program": "The DFT code and BoltzTraP2 26.3.1", "known_error": "In our tests on 28 metals, its plasma frequencies missed the measured ones by 13% in the median and were mostly too high, most of all in the magnets Fe and FeSn, at 1.7 and 2.6 times the measured."}, "notes": ["BoltzTraP2 interpolated the bands from 4847 irreducible k-points. The sums over the Fermi surface are at 300 K, without spin–orbit coupling. The plasma frequency is Drude's, unscreened. All electrons are taken to have one mean free path λ, which isn't calculated. Correlations that make electrons heavier are left out."], "values": {"plasma_frequency_eV": 7.67, "rms_fermi_velocity_1e5_m_per_s": 9.58, "resistivity_times_mean_free_path_1e-16_ohm_m2": 8.32, "lowest_plasma_frequency_eV": 7.4, "highest_plasma_frequency_eV": 7.89, "resistivity_times_mean_free_path_along_best_axis_1e-16_ohm_m2": 7.99, "resistivity_times_mean_free_path_along_worst_axis_1e-16_ohm_m2": 8.77}, "structure": {"cell": {"a": 3.546, "b": 7.502, "c": 10.511}, "sites": [["Cu", "4g", 0, 0.239, 0], ["Cu", "4i", 0, 0, 0.1755], ["Cu", "8l", 0, 0.2527, 0.3323], ["Zn", "4j", 0.5, 0, 0.3546], ["Ga", "2b", 0, 0.5, 0.5]], "relaxed_in": "r²SCAN", "starting_structure": "a calculated one from the Alexandria database"}, "ground_state": {"method": "r²SCAN", "program": "dft", "energy_above_hull_meV_per_atom": 81, "magnetic_order": "none"}, "notes_on_the_results": {"notes": ["The plasma frequency is 7.89 eV along b, 7.72 along a and 7.40 along c, with a root mean square of 7.67. On their own k-mesh, these sums have 0.31 states per eV and atom at the Fermi level.", "The resistivity times λ is 7.99 × 10⁻¹⁶ Ω m² along a, 8.23 along b and 8.77 along c, with a harmonic mean of 8.32."]}, "run_times": {"this_property": ["r²SCAN single point with band energies, 15 runs (11 atoms, 324 k-points): from 5 s (bands at 114 k-points) to 51 s (bands at 821 k-points) on 16 vCPUs, summing to 4.9 min.", "BoltzTraP2, band interpolation and Boltzmann transport, 4 runs (11 atoms, 7 bands): from 16 s (244 irreducible k-points) to 39 s (1,642 irreducible k-points) on 4 vCPUs (AMD EPYC), summing to 97 s.", "BoltzTraP2, band interpolation and Boltzmann transport (11 atoms, 7 bands, 4,847 irreducible k-points): 91 s on 32 vCPUs (AMD EPYC).", "Together these used 2.2 vCPU-hours."]}}